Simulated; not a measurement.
{"formula": "Sr2MgNi3As4", "space_group": "P-4m2", "property": "band gap", "method": {"name": "HSE06, without phonons or spin–orbit coupling", "program": "dft", "known_error": "In our tests HSE06 closed several narrow gaps, of up to 0.3 eV, and an optical one of 0.75 eV. A zero can also be false where the real crystal has a lower symmetry."}, "structure": {"cell": {"a": 4.266, "c": 10.111}, "sites": [["Sr", "2g", 0, 0.5, 0.2633], ["Mg", "1a", 0, 0, 0], ["Ni", "1b", 0.5, 0.5, 0], ["Ni", "2g", 0, 0.5, 0.6087], ["As", "1c", 0.5, 0.5, 0.5], ["As", "1d", 0, 0, 0.5], ["As", "2g", 0, 0.5, 0.8533]], "relaxed_in": "r²SCAN", "starting_structure": "a calculated one from the Alexandria database"}, "values": {"band_gap_eV": 0.0}, "ground_state": {"method": "r²SCAN", "program": "dft", "energy_above_hull_meV_per_atom": 80, "band_gap_eV": 0.0, "magnetic_order": "none"}, "run_times": {"this_property": ["HSE06 single point with band energies (10 atoms, 147 k-points, bands at 10 k-points): 53 s on 16 vCPUs (AMD EPYC)."]}}